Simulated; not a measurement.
{"formula": "Ta4CoC2", "space_group": "Cmcm", "property": "Bader charges", "method": {"name": "r²SCAN, with Bader's analysis of the density", "program": "our DFT code", "known_error": "In our tests on over 100 crystals, our DFT code's and VASP's mean charges of an element differed by 0.01 e in the median, and by about 0.3 e at most, in perchlorates, where our DFT code's match a calculation with all the electrons."}, "notes": ["Sites are numbered by element in the order of the structure's list, and are given only where an element's atoms differ by 0.05 e or more.", "A Bader charge is not an oxidation state: in a salt it's usually smaller, and in an alloy it also counts how the atoms share the space.", "Our own script averages the atoms' charges, and gives any maximum of the density on a bond between two like atoms of a non-metal or metalloid to those atoms.", "Electrons between the atoms, as in an electride, count as an atom's unless the density has a maximum there.", "The values leave out spin–orbit coupling.", "The remaining notes are on the crystal's structure and ground state.", "r²SCAN puts the magnetic metals Cr, Fe and Co too low in energy beside many of their compounds, so one that has been made can seem unstable, most of all where that element is among its competing phases.", "r²SCAN can give a metal moments that are too large, or that the real one lacks, and can choose the wrong order."], "structure": {"cell": {"a": 3.154, "b": 10.547, "c": 11.117}, "sites": [["Ta", "4a", 0, 0, 0], ["Ta", "4c", 0, 0.428, 0.25], ["Ta", "8f", 0, 0.2695, 0.6114], ["Co", "4c", 0, 0.109, 0.25], ["C", "8f", 0, 0.3642, 0.0622]], "relaxed_in": "r²SCAN", "starting_structure": "a calculated one from the Alexandria database"}, "values": {"mean_charges_e": {"Ta": 1.38, "Co": -1.42, "C": -2.05}, "charges_of_unlike_sites_e": {"Ta1": 1.58, "Ta2": 1.16, "Ta3": 1.4}, "mean_basin_volumes_Å3": {"Ta": 13.4, "Co": 16.1, "C": 11.5}}, "ground_state": {"method": "r²SCAN", "program": "our DFT code", "energy_above_hull_meV_per_atom": 45, "magnetic_order": "antiferromagnetic"}, "run_times": {"this_property": ["Our DFT code, r²SCAN single point with Bader charges (56 atoms, 144 k-points, spin-polarised): 14 min on 16 vCPUs (AMD EPYC)."]}}